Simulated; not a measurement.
{"formula": "AlN", "space_group": "P6_3mc", "property": "relaxed structure and ground state", "method": {"name": "optB86b-vdW", "program": "VASP 6.6.1", "in_general": "The crystal is relaxed with density functional theory in VASP, a plane-wave PAW code, using optB86b-vdW, a nonlocal van der Waals functional, with spin. DFT starts from a learned potential's guess (PET-MAD or PET-OMat) where that lies near the starting structure, and from the starting structure too where the guess goes far. A few collinear magnetic orders are tried wherever a moment survives, and the relaxation keeps the starting symmetry unless such an order lowers it. All this is at 0 K, for perfectly ordered crystals, without zero-point energy, spin–orbit coupling or a Hubbard U. VASP gives the energies, forces and stresses, and our own optimiser moves the atoms and the cell, with the stress corrected for the finite cutoff."}, "values": {"volume_Å3_per_atom": 10.55, "density_g_per_cm3": 3.23, "formation_energy_eV_per_atom": -1.578, "band_gap_eV": 4.2, "least_direct_gap_eV": 4.2, "magnetic_order": "none"}, "structure": {"cell": {"a": 3.121, "c": 5.004}, "sites": [["Al", "2b", "1/3", "2/3", 0], ["N", "2b", "1/3", "2/3", 0.3815]], "relaxed_in": "optB86b-vdW", "starting_structure": "a measured one from the Crystallography Open Database", "before_relaxation": {"space_group": "P6_3mc", "cell": {"a": 3.111, "c": 4.978}, "sites": [["Al", "2b", "1/3", "2/3", 0], ["N", "2b", "1/3", "2/3", 0.385]]}}, "measured": ["Measured at an unlisted temperature: a = 3.111 Å and c = 4.978 Å (Wyckoff, Crystal Structures, volume 1, 1963; COD 9008860). The relaxed volume is 1.2% larger. In the measured cell, the relaxed fractional coordinates put every atom within 0.01 Å of its measured place."], "notes_on_the_results": {"notes": ["Relaxed AlN: space group P6_3mc, 4 atoms in the primitive cell, 10.55 Å³ per atom, 3.23 g/cm³", "Neighbours: Al has 4 N (3 at 1.90 and 1 at 1.91 Å) [AlN₄ tetrahedron]. N has 4 Al (3 at 1.90 and 1 at 1.91 Å). The shortest Al–Al distance is 3.08 Å.", "Formation energy: −1.578 eV per atom, from fcc Al (space group Fm-3m) and N₂ molecules.", "Magnetism: no moments survive from a start with parallel spins.", "Band gap (optB86b-vdW): 4.20 eV, direct, at Γ."]}, "run_times": {"this_calculation": ["VASP, optB86b-vdW single point, 2 runs (4 atoms): 12 s (144 k-points, spin-polarised, light settings) and 14 s (600 k-points) on 16 vCPUs.", "The learned potential PET-OMat, finite-difference Hessian to precondition DFT's relaxation (4 atoms): 11 s on 4 vCPUs (AMD EPYC).", "VASP, optB86b-vdW relaxation (4 atoms, 144 k-points, 3 steps): 19 s on 16 vCPUs (Intel Xeon).", "VASP, optB86b-vdW single point with band energies (4 atoms, 320 k-points, bands at 128 k-points): 19 s on 16 vCPUs (AMD EPYC).", "Together these used 18 vCPU-minutes."]}}